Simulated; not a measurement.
{"series": "H between the atoms in cubic BN, at each charge, as a scatterer of heat", "what_changes": "the charge", "about": "These values are gathered from the members' own records, and the series may have further members that aren't given here. A pair of members is compared in the methods that have both. The methods disagree on it if two put it in opposite orders, each by more than any stated margin, and it's otherwise too close to tell if one is within that margin. Signs are counted likewise. A percentage is null where the mean size is within the margin. Agreement between methods doesn't show that they're right.", "quantities": [{"quantity": "the thermal resistivity that 1e20 defects per cm³ add at 300 K, in m K/kW", "methods_and_checks": ["Each value is from VASP's force constants in that method, our T-matrix for one defect, and phono3py's Boltzmann equation, with our own sum over the three lowest branches. HSE06 and PBEsol take part of their force constants from r²SCAN, so the three aren't independent. Scattering by free carriers is left out, and for dopants that give them the measured added resistivity is typically four times r²SCAN's. For other impurities r²SCAN's is typically off by a factor of 1.6, either way. Both missed our pass mark of 1.5. Defects nearly always lower the conductivity, so the tally of signs says little here."], "members": [{"member": "a charge of +1", "note": "It's rough in every method, for a reason that its own record gives.", "r²SCAN": 1.08, "HSE06": 1.04, "PBEsol": 1.08}, {"member": "a charge of 0", "r²SCAN": 0.699, "HSE06": 0.691, "PBEsol": 0.662}, {"member": "a charge of −1", "r²SCAN": 1.26, "HSE06": 1.11, "PBEsol": 1.3}], "agreement": {"all methods": {"on_each_member's_sign": {"agree": 3, "disagree": 0}, "on_each_pair's_order": {"agree": 3, "disagree": 0}}, "HSE06 against r²SCAN": {"on_each_member's_sign": {"agree": 3, "disagree": 0}, "on_each_pair's_order": {"agree": 3, "disagree": 0}, "mean_difference": -0.066, "mean_absolute_difference_as_percent_of_the_mean_size": 6.5, "mean_absolute_difference_in_changes_between_members_as_percent_of_their_mean_size": 25.3}, "PBEsol against r²SCAN": {"on_each_member's_sign": {"agree": 3, "disagree": 0}, "on_each_pair's_order": {"agree": 3, "disagree": 0}, "mean_difference": 0.001, "mean_absolute_difference_as_percent_of_the_mean_size": 2.5, "mean_absolute_difference_in_changes_between_members_as_percent_of_their_mean_size": 13.7}}}, {"quantity": "the fall in the conductivity, as a mean over directions, at 300 K with 1e20 defects per cm³, in per cent", "methods_and_checks": ["Each value is from VASP's force constants in that method, our T-matrix for one defect, and phono3py's Boltzmann equation, with our own sum over the three lowest branches. HSE06 and PBEsol take part of their force constants from r²SCAN, so the three aren't independent. Scattering by free carriers is left out, and for dopants that give them the measured added resistivity is typically four times r²SCAN's. For other impurities r²SCAN's is typically off by a factor of 1.6, either way. Both missed our pass mark of 1.5. Defects nearly always lower the conductivity, so the tally of signs says little here."], "members": [{"member": "a charge of +1", "note": "It's rough in every method, for a reason that its own record gives.", "r²SCAN": 45.9, "HSE06": 47.8, "PBEsol": 47.7}, {"member": "a charge of 0", "r²SCAN": 35.5, "HSE06": 37.8, "PBEsol": 35.8}, {"member": "a charge of −1", "r²SCAN": 49.8, "HSE06": 49.4, "PBEsol": 52.2}], "agreement": {"margin": 1.0, "all methods": {"on_each_member's_sign": {"agree": 3, "disagree": 0}, "on_each_pair's_order": {"agree": 3, "disagree": 0}}, "HSE06 against r²SCAN": {"on_each_member's_sign": {"agree": 3, "disagree": 0}, "on_each_pair's_order": {"agree": 3, "disagree": 0}, "mean_difference": 1.27, "mean_absolute_difference_as_percent_of_the_mean_size": 3.5, "mean_absolute_difference_in_changes_between_members_as_percent_of_their_mean_size": 18.9}, "PBEsol against r²SCAN": {"on_each_member's_sign": {"agree": 3, "disagree": 0}, "on_each_pair's_order": {"agree": 3, "disagree": 0}, "mean_difference": 1.5, "mean_absolute_difference_as_percent_of_the_mean_size": 3.4, "mean_absolute_difference_in_changes_between_members_as_percent_of_their_mean_size": 14.7}}}]}